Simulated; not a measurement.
{"formula": "BaYb2Si3O10", "space_group": "P2_1/m", "property": "altermagnetism and spin splitting", "method": {"name": "r²SCAN", "program": "dft", "known_error": "Its classing of a given order agreed with a second analysis for all 137 antiferromagnets in our tests, so it is as sure as the calculated order and structure."}, "notes": ["In the calculated order, spins are opposed in all of the Yb–Yb pairs at 3.51 Å and in none at 3.64 Å. The real crystal's pattern can be another.", "The values leave out spin–orbit coupling.", "The remaining notes are on the crystal's structure and ground state.", "r²SCAN binds trivalent Yb too weakly, by about 0.6 eV for each Yb atom beyond its usual error, and divalent YbCl₂ by 0.4, in our tests against measurement. It also puts Yb's filled 4f levels too high, which narrows the gap of a compound of divalent Yb or closes it.", "Beside the open 4f shell of trivalent Ce, Eu or Yb, the gap in r²SCAN usually opens at the 4f levels, and was 4 to 8 times too narrow in our tests on five oxides.", "With spin–orbit coupling a gap in r²SCAN is usually too narrow, so it needn't be nearer the real one than the gap without.", "r²SCAN can choose the wrong magnetic order, or give one to a crystal that really has none."], "structure": {"cell": {"a": 5.387, "b": 12.106, "c": 6.797, "beta": 106.64}, "sites": [["Ba", "2e", 0.2392, 0.25, 0.4829], ["Yb", "4f", 0.1557, 0.5998, 0.18], ["Si", "2e", 0.4197, 0.25, 0.0143], ["Si", "4f", 0.3047, 0.5589, 0.7107], ["O", "2e", 0.1248, 0.25, 0.8666], ["O", "2e", 0.6349, 0.25, 0.8908], ["O", "4f", 0.1038, 0.5486, 0.8515], ["O", "4f", 0.1596, 0.6195, 0.4973], ["O", "4f", 0.4379, 0.0574, 0.6909], ["O", "4f", 0.453, 0.1422, 0.1653]], "relaxed_in": "r²SCAN", "starting_structure": "a measured one from the Crystallography Open Database"}, "values": {"is_altermagnet": false, "largest_spin_moment_within_a_sphere_μB": 0.94, "best_other_order_less_best_altermagnet_meV_per_magnetic_atom": -1.4}, "ground_state": {"method": "r²SCAN", "program": "dft", "energy_above_hull_meV_per_atom": 0, "magnetic_order": "antiferromagnetic"}, "notes_on_the_results": {"notes": ["It isn't an altermagnet, since an inversion takes one spin's atoms to the other's, which makes the two spins' bands the same at every k-point. Of the orders that were searched, the best altermagnet lies 1.4 meV per Yb higher. That compares the best order of each sort on the structure and k-points of the search's rougher runs, and so leaves out what each gains by relaxing."]}}